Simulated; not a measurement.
{"formula": "Y2ScZn2", "space_group": "P4/mbm", "property": "electric field gradients and quadrupole couplings", "method": {"name": "r²SCAN", "program": "dft", "known_error": "In our tests on 74 crystals, none a known magnet or with a U, 83 quadrupole couplings lay typically 10% from the measured ones, but small ones can be far off, and in four salts with nearly degenerate d orbitals Fe's Mössbauer splittings were mostly 1.6 to 3 times too large."}, "notes": ["The gradients are for atoms at rest. Vzz is the tensor's principal value of largest size. A coupling is the size of eQVzz/h, for the isotope's tabulated quadrupole moment Q (Stone, IAEA, INDC(NDS)-0833, 2021).", "The gradients are those of the magnetic state, whose order, uneven filling of the orbitals or slight distortion can give a site a gradient or an asymmetry that the structure's symmetry forbids. Where it makes a site's atoms differ, the largest is given. An NQR line leaves out the hyperfine field of that order, which would split it."], "caution": "Some of these results are doubtful; see the notes after them.", "values": {"sites": {"Y": {"Vzz_1e21_V_per_m2": 3.04, "asymmetry": 0.37}, "Sc": {"Vzz_1e21_V_per_m2": 2.76, "asymmetry": 0.03, "Vzz_axis": "along c", "isotope": "45Sc", "quadrupole_coupling_size_MHz": 14.7, "highest_NQR_line_MHz": 3.14}, "Zn": {"Vzz_1e21_V_per_m2": 5.93, "asymmetry": 0.22, "isotope": "67Zn", "quadrupole_coupling_size_MHz": 17.5, "highest_NQR_line_MHz": 5.2}}}, "structure": {"cell": {"a": 7.936, "c": 3.777}, "sites": [["Y", "4g", 0.1712, 0.6712, 0], ["Sc", "2b", 0, 0, 0.5], ["Zn", "4h", 0.3737, 0.8737, 0.5]], "relaxed_in": "r²SCAN", "starting_structure": "a calculated one from the Alexandria database"}, "ground_state": {"method": "r²SCAN", "program": "dft", "energy_above_hull_meV_per_atom": 60, "magnetic_order": "antiferromagnetic"}, "notes_on_the_results": {"notes": ["At Y and Zn, a coarser mesh of k-points may change the gradient by up to a quarter, or by 0.04 × 10²¹ V/m² where it is small.", "The remaining notes are on the crystal's structure and ground state.", "Only some starts reach its moments, and DFT often gives such a metal moments that the real one lacks, so this one's may not be real."]}, "run_times": {"this_property": ["r²SCAN single point with electric field gradients, 2 runs (20 atoms, spin-polarised): 2.4 min (224 k-points) and 6.0 min (384 k-points) on 16 vCPUs."]}}